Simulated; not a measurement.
{"formula": "MgRh4Se8", "space_group": "F-43m", "property": "plasma frequency and Fermi velocity", "method": {"name": "r²SCAN", "program": "The DFT code and BoltzTraP2 26.3.1", "known_error": "In our tests on 28 metals, its plasma frequencies missed the measured ones by 13% in the median and were mostly too high, most of all in the magnets Fe and FeSn, at 1.7 and 2.6 times the measured."}, "notes": ["BoltzTraP2 interpolated the bands from 195 irreducible k-points. The sums over the Fermi surface are at 300 K, without spin–orbit coupling. The plasma frequency is Drude's, unscreened. All electrons are taken to have one mean free path λ, which isn't calculated. Correlations that make electrons heavier are left out."], "structure": {"cell": {"a": 10.493}, "sites": [["Mg", "4a", 0, 0, 0], ["Rh", "16e", 0.3781, 0.3781, 0.3781], ["Se", "16e", 0.1391, 0.1391, 0.1391], ["Se", "16e", 0.6134, 0.6134, 0.6134]], "relaxed_in": "r²SCAN", "starting_structure": "a calculated one from the Alexandria database"}, "values": {"plasma_frequency_eV": 1.6, "rms_fermi_velocity_1e5_m_per_s": 1.43, "resistivity_times_mean_free_path_1e-16_ohm_m2": 29.1}, "ground_state": {"method": "r²SCAN", "program": "dft", "energy_above_hull_meV_per_atom": 91, "magnetic_order": "none"}, "notes_on_the_results": {"notes": ["On their own k-mesh, these sums have 1.07 states per eV and atom at the Fermi level."]}, "run_times": {"this_property": ["r²SCAN single point with band energies, 2 runs (13 atoms, 6×6×6 k-mesh): 40 s (bands at 20 k-points) and 49 s (bands at 35 k-points) on 4 vCPUs (Intel Xeon).", "r²SCAN single point with band energies, 5 runs (13 atoms, 6×6×6 k-mesh): from 37 s (bands at 73 k-points) to 87 s (bands at 320 k-points) on 16 vCPUs (Intel Xeon), summing to 5.5 min.", "BoltzTraP2, band interpolation and Boltzmann transport, 4 runs (13 atoms, 6 bands): from 3 s (20 irreducible k-points) to 5 s (195 irreducible k-points) on 4 vCPUs (AMD EPYC), summing to 14 s.", "Together these used 95 vCPU-minutes."]}}